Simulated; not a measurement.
{"material": "amorphous Si₅₄C₃₈H₈ at 2.327 g/cm³", "family": "covalent amorphous films", "design": {"base": "Si", "second": "H", "second_percent": 8, "third": "C", "third_percent": 38, "fourth": null, "fourth_percent": 0, "packing": 94}, "nominal_atomic_percent": {"C": 38.0, "H": 8.0, "Si": 54.0}, "method": "One cell of this glass, which learned potentials quenched from the melt and DFT then relaxed. One cell's values scatter about the glass's. Springs hindered gas molecules from forming while it was hot, and where there is Si they also hinder any O from bonding to C or H. The density is an input. So fast a quench leaves far more dangling bonds than a real film has, and the composition may really crystallise or unmix. VASP then calculated the cells in r²SCAN+rVV10 at one k-point, without spin. A cell counts as relaxed if no force is over 0.15 eV/Å. A learned potential proposes how the ions follow a strain or a field, and directions in which it slides are pinned. That can leave one cell's modulus a fifth too high. The moduli are Voigt's averages, an upper bound. Neighbours are counted within 0.4 Å of the sum of their covalent radii but not across four-membered rings, and their means are over the atoms other than hydrogen. The mean bond length averages each kind of bond's median, and leaves out bonds to hydrogen. The formation energy is from the elements' crystals and molecules, whose runs had their own cutoff and k-meshes, with no correction. The electrons' responses are plain r²SCAN's. The spectrum is of independent electrons on a finer mesh, with the empty bands raised by HSE06's shift. The index is at 633 nm, from ε∞ in a finite field, with that spectrum's dispersion. A defect's absorption can pull a cell's index below √ε∞.", "check_against_measurements": {"summary": "Against measurements on deposited films, at their measured densities, this method's mean error, and its root-mean-square error in a change, were: Young's modulus 15% high and 31% (9 cases, and 4 with no value); index 31% high and 76% (10 cases, and 7 with no value); dielectric constant κ 4% low and 23% (13 cases, and 1 with no value). Over amorphous materials of all sorts, they were 1% high and 2% for 50 bond lengths, and 1% high and 13% for 53 coordination numbers. The index did no better than predicting no change. No formation energy or thermal conductivity was compared.", "properties": {"Young's modulus": {"bar": "missed, with an error in a change of 31%, against a bar of 22% and 143% for predicting no change", "least_change_taken_as_resolved": "37%"}, "dielectric constant κ": {"bar": "missed, with an error in a change of 23%, against a bar of 15% and 40% for predicting no change", "least_change_taken_as_resolved": "27%"}, "mean bond length": {"bar": "missed, with an error in a change of 2.7% among films, against a bar of 2% and 22% for predicting no change", "least_change_taken_as_resolved": "4%"}, "mean coordination number": {"bar": "missed, with an error in a change of 13% (15% among films), against a bar of 10% and 69% for predicting no change", "least_change_taken_as_resolved": "17%"}}, "failed": {"refractive index": "an error in a change of 76%, against a bar of 3.5% and 18% for predicting no change"}}, "atoms_in_the_cell": {"C": 40, "H": 8, "Si": 57}, "density_g_per_cm3": 2.327, "youngs_modulus_gpa": 151.294, "mean_coordination": 3.928, "mean_bond_length_angstrom": 1.988, "formation_energy_ev_per_atom": 0.26, "pressure_gpa": -3.671, "bulk_modulus_gpa": 80.988, "shear_modulus_gpa": 63.641, "hse06_gap_between_levels_at_gamma_ev": 0.434, "failures": ["It gave no response to a field. Its gap in r²SCAN is under 0.25 eV, which is too narrow for a finite field."], "structure_from_the_learned_potential": {"cubic_cell_side_angstrom": 11.424, "positions_angstrom": {"C": [[1.2, 9.567, 0.647], [5.763, 1.05, 10.47], [4.167, 8.4, 6.789], [5.259, 5.725, 6.526], [4.018, 1.683, 3.567], [5.514, 11.038, 1.993], [0.029, 11.046, 5.146], [2.06, 10.655, 9.794], [7.031, 7.996, 5.634], [0.573, 5.037, 3.884], [4.629, 3.122, 0.606], [3.378, 3.184, 6.591], [7.47, 3.539, 10.877], [2.575, 0.134, 6.87], [4.64, 9.736, 11.06], [2.455, 6.064, 5.971], [3.052, 2.109, 9.423], [0.439, 0.867, 2.139], [7.727, 1.228, 8.423], [2.22, 6.869, 2.128], [2.599, 10.17, 3.219], [1.547, 8.349, 7.964], [3.034, 0.658, 0.766], [2.538, 7.517, 10.827], [1.987, 3.571, 1.525], [2.23, 5.041, 8.896], [6.896, 2.547, 2.615], [5.275, 3.767, 8.846], [3.801, 4.371, 3.911], [0.671, 2.065, 10.758], [1.482, 8.16, 4.776], [4.198, 9.589, 7.764], [1.245, 2.186, 4.847], [5.158, 10.474, 4.966], [6.274, 3.121, 5.661], [6.072, 7.785, 8.986], [9.995, 2.293, 4.227], [4.481, 7.476, 3.971], [5.164, 0.924, 7.455], [9.755, 2.966, 1.341]], "H": [[9.876, 5.059, 10.848], [8.29, 0.399, 1.749], [0.253, 1.265, 7.275], [10.718, 3.668, 6.251], [0.725, 2.938, 8.308], [11.122, 6.484, 6.05], [11.292, 7.071, 0.508], [0.82, 4.249, 6.769]], "Si": [[6.865, 4.557, 9.454], [7.078, 6.223, 6.224], [10.714, 0.909, 10.157], [1.698, 11.02, 1.725], [2.441, 10.105, 8.13], [0.025, 3.508, 4.585], [6.345, 3.597, 1.053], [3.464, 1.673, 7.676], [6.174, 0.204, 8.854], [3.571, 6.651, 0.808], [8.935, 4.329, 0.309], [5.412, 2.983, 3.875], [4.779, 0.07, 0.308], [4.057, 5.055, 9.568], [6.936, 11.219, 5.033], [9.519, 0.968, 7.923], [11.357, 1.069, 3.833], [1.18, 7.69, 0.778], [4.253, 11.195, 3.478], [6.971, 0.612, 2.701], [7.647, 7.863, 7.839], [9.503, 2.687, 6.047], [2.397, 6.943, 9.075], [2.207, 4.616, 7.072], [3.336, 4.416, 0.357], [4.694, 2.533, 10.163], [8.112, 9.445, 6.045], [10.264, 10.366, 6.589], [8.751, 3.069, 3.066], [0.354, 2.457, 1.161], [2.786, 9.371, 10.953], [4.06, 5.864, 5.003], [5.368, 9.478, 9.268], [6.712, 1.543, 6.659], [4.354, 10.99, 6.567], [2.204, 0.937, 10.544], [7.499, 1.767, 10.323], [1.547, 3.271, 9.492], [2.996, 2.815, 4.751], [11.213, 8.909, 8.32], [2.785, 8.125, 3.387], [9.195, 1.324, 0.443], [0.815, 6.373, 5.077], [7.842, 4.171, 5.272], [6.077, 6.483, 10.366], [5.099, 3.906, 6.938], [5.393, 7.258, 2.276], [4.715, 6.981, 7.869], [1.1, 0.853, 6.126], [6.991, 5.87, 1.126], [3.385, 2.221, 1.756], [2.068, 4.964, 2.819], [0.325, 10.188, 10.369], [5.565, 9.308, 1.225], [1.249, 9.895, 4.471], [5.282, 8.584, 5.255], [2.417, 7.828, 6.427]]}}, "structure_relaxed_by_dft": {"cubic_cell_side_angstrom": 11.424, "positions_angstrom": {"C": [[1.164, 9.57, 0.62], [5.764, 1.041, 10.46], [4.156, 8.416, 6.753], [5.256, 5.731, 6.525], [4.02, 1.67, 3.564], [5.518, 11.024, 1.997], [0.015, 11.025, 5.142], [2.062, 10.677, 9.796], [7.024, 8.003, 5.552], [0.549, 5.028, 3.884], [4.651, 3.089, 0.597], [3.378, 3.172, 6.584], [7.517, 3.552, 10.89], [2.557, 0.127, 6.875], [4.633, 9.74, 11.063], [2.453, 6.066, 5.963], [3.062, 2.113, 9.413], [0.391, 0.878, 2.106], [7.718, 1.228, 8.41], [2.198, 6.863, 2.127], [2.594, 10.153, 3.208], [1.561, 8.374, 7.965], [3.02, 0.663, 0.773], [2.546, 7.518, 10.83], [2.006, 3.577, 1.524], [2.242, 5.052, 8.888], [6.909, 2.53, 2.642], [5.288, 3.796, 8.867], [3.796, 4.365, 3.906], [0.691, 2.123, 10.742], [1.457, 8.148, 4.764], [4.202, 9.59, 7.77], [1.242, 2.164, 4.833], [5.145, 10.483, 4.964], [6.281, 3.13, 5.674], [6.084, 7.766, 8.968], [9.987, 2.278, 4.267], [4.469, 7.459, 3.956], [5.149, 0.911, 7.464], [9.779, 3.025, 1.382]], "H": [[9.913, 5.083, 10.847], [8.282, 0.266, 1.999], [0.236, 1.264, 7.267], [10.729, 3.767, 6.214], [0.749, 2.958, 8.262], [11.129, 6.467, 6.085], [11.267, 7.05, 0.468], [0.819, 4.257, 6.755]], "Si": [[6.972, 4.54, 9.365], [7.07, 6.264, 6.193], [10.716, 0.987, 10.12], [1.68, 11.02, 1.7], [2.436, 10.097, 8.132], [0.014, 3.5, 4.624], [6.37, 3.55, 1.055], [3.463, 1.659, 7.678], [6.169, 0.183, 8.855], [3.569, 6.661, 0.811], [8.958, 4.384, 0.329], [5.418, 2.96, 3.885], [4.775, 0.08, 0.316], [4.046, 5.042, 9.614], [6.93, 11.231, 5.058], [9.526, 0.981, 7.903], [11.349, 1.066, 3.835], [1.153, 7.685, 0.764], [4.241, 11.181, 3.473], [6.971, 0.596, 2.736], [7.675, 7.842, 7.865], [9.539, 2.711, 6.095], [2.411, 6.97, 9.06], [2.214, 4.613, 7.056], [3.381, 4.415, 0.374], [4.701, 2.539, 10.162], [8.104, 9.43, 6.056], [10.27, 10.333, 6.623], [8.755, 3.077, 3.103], [0.364, 2.505, 1.152], [2.774, 9.386, 10.952], [4.054, 5.865, 5.006], [5.359, 9.452, 9.266], [6.687, 1.551, 6.683], [4.339, 10.979, 6.566], [2.206, 0.962, 10.547], [7.49, 1.775, 10.315], [1.565, 3.283, 9.461], [2.997, 2.791, 4.75], [11.117, 8.726, 8.355], [2.765, 8.116, 3.39], [9.237, 1.412, 0.412], [0.808, 6.355, 5.084], [7.865, 4.181, 5.305], [6.053, 6.451, 10.35], [5.097, 3.917, 6.96], [5.419, 7.27, 2.285], [4.698, 7.008, 7.835], [1.084, 0.836, 6.118], [6.975, 5.832, 1.13], [3.393, 2.219, 1.754], [2.067, 4.967, 2.833], [0.297, 10.18, 10.3], [5.579, 9.297, 1.215], [1.241, 9.886, 4.466], [5.277, 8.596, 5.223], [2.402, 7.845, 6.409]]}}, "run_times": ["melt and quenches on learned NEPs in LAMMPS, and an anneal on PET-MAD-S 1.6, 6 runs (104 to 109 atoms): 2,993 to 4,641 s each on 4 vCPUs (AMD EPYC, Intel Xeon).", "r²SCAN+rVV10 relaxation in VASP, 6 runs (104 to 109 atoms): 336 to 1,426 s each on 16 vCPUs (AMD EPYC, Intel Xeon).", "r²SCAN response to a field in VASP, with no result, 3 runs: 76 to 4,784 s each on 16 vCPUs (AMD EPYC).", "r²SCAN+rVV10 elastic constants in VASP, 6 runs (104 to 109 atoms): 718 to 1,464 s each on 16 vCPUs (AMD EPYC, Intel Xeon).", "HSE06 levels in VASP, 4 runs (105 to 109 atoms): 81 to 413 s each on 16 vCPUs (AMD EPYC).", "r²SCAN optical spectrum in VASP, 4 runs (105 to 109 atoms): 469 to 520 s each on 16 vCPUs (AMD EPYC).", "r²SCAN response to a field in VASP (109 atoms): 1,532 s on 16 vCPUs (AMD EPYC).", "r²SCAN+rVV10 force constants in VASP (109 atoms): 714 s on 16 vCPUs (AMD EPYC)."]}